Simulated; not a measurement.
{"material": "amorphous Sr₀.₆Ti₀.₄O₁.₀₂N₀.₂₅ on 4H-SiC", "family": "amorphous insulators on GaN and silicon carbide", "design": {"channel": "4H-SiC", "host": "Sr", "guest": "Ti", "share": 0.4, "nitrogen": 0.2}, "what": "one periodic stack of amorphous Sr₀.₆Ti₀.₄O₁.₀₂N₀.₂₅ and 4H-SiC(0001), with two interfaces", "formula": "Sr27Ti18C120H24N14O54Si120", "method": "Quenched from the melt with the learned potential PET-MAD, and partly relaxed in r²SCAN with the channel's inner planes held. The barriers use this stack's line-up, HSE06 edges for the channel, and dielectric-dependent PBE0 edges for the vibrating glass. The channel is two mirrored halves, whose backs are capped with hydrogen and face each other across a gap.", "check_against_measurements": {"summary": "Barriers for holes were compared with 18 photoemission values from three groups, mostly of simple oxides on GaN. A change of insulator within one group's values was 0.63 eV off, against 1.03 eV for predicting no change, but among the metal oxides alone it was hardly better than predicting no change. Barriers for electrons failed the same check (1.6 eV off, no better than no change), and oxynitrides, the interface's own dipole and the other properties are unchecked.", "properties": {"barrier for holes": {"bar": "missed, with an error in a change of 0.63 eV, where 0.5 was allowed and predicting no change gives 1.03", "least_change_taken_as_resolved": "0.65 eV"}}, "failed": {"barrier for electrons": "an error in a change of 1.63 eV, against a bar of 0.50 and 1.60 for predicting no change"}}, "known_limit": "Against 12 measured cases on GaN and SiC, ten of this method's conduction edges were within about 0.8 eV, as often high as low. MgO's was about 3 eV too low, and that of an oxide of Al and Ti 1.5 eV too high. So a change in the barrier for electrons between insulators was no better than predicting none.", "caveats": ["By our own rule, a cell is partly crystallised if its cations' strongest Bragg peak is over half a perfect crystal's. Glassy ones have 0.15 to 0.4 of it, and some lie between.", "The hybrid's gaps of these glasses can miss those of real films by about 2 eV either way. Silica's is 9.9 eV against a measured 8.9 (Afanas'ev and Stesmans, 2000), and MgO's barriers on GaN are 2.3 eV for holes and 0.1 for electrons, against a measured 1.2 and 2.8 (Supardan and colleagues, 2019)."], "quench_ps": 13.8, "partly_crystallised": false, "strongest_bragg_peak_of_the_cations": 0.254, "barriers_ev": {"electrons": -0.144, "holes": 1.736}, "r2scan_gap_at_one_k_point_ev": 1.11, "largest_force_left_ev_angstrom": 0.159, "structure_from_learned_potential": {"lattice_angstrom": [[9.228, 5.328, 0.0], [-9.228, 5.328, 0.0], [0.0, 0.0, 48.737]], "sites_fractional": [["Si", 0.9985, 0.4985, 0.5638], ["Si", 0.1659, 0.8336, 0.5542], ["Si", 0.003, 0.0012, 0.5643], ["Si", 0.1696, 0.3332, 0.563], ["Si", 0.3269, 0.6667, 0.5585], ["Si", 0.3333, 0.1671, 0.5646], ["Si", 0.5003, 0.5206, 0.5646], ["Si", 0.6782, 0.843, 0.5596], ["Si", 0.4988, 0.9927, 0.5621], ["Si", 0.6637, 0.3359, 0.5648], ["Si", 0.8343, 0.6649, 0.5643], ["Si", 0.8338, 0.1704, 0.5643], ["C", 0.1607, 0.665, 0.5476], ["C", 0.3353, 0.0012, 0.5494], ["C", 0.1682, 0.1654, 0.5501], ["C", 0.3307, 0.5015, 0.5487], ["C", 0.5021, 0.8306, 0.5479], ["C", 0.498, 0.3412, 0.5522], ["C", 0.6729, 0.6717, 0.5496], ["C", 0.842, 0.0087, 0.5491], ["C", 0.6638, 0.1667, 0.5507], ["C", 0.8323, 0.4987, 0.5505], ["C", 0.9983, 0.8333, 0.5497], ["C", 0.0016, 0.3346, 0.5503], ["Si", 0.1649, 0.6651, 0.5091], ["Si", 0.3345, 0.0015, 0.51], ["Si", 0.1667, 0.1666, 0.5113], ["Si", 0.3333, 0.4995, 0.5104], ["Si", 0.5011, 0.8331, 0.5098], ["Si", 0.4995, 0.3356, 0.5121], ["Si", 0.6674, 0.6664, 0.5109], ["Si", 0.8357, 0.0026, 0.5107], ["Si", 0.6667, 0.1672, 0.5115], ["Si", 0.8324, 0.499, 0.5115], ["Si", 0.9986, 0.8332, 0.5102], ["Si", 0.9997, 0.333, 0.5114], ["C", 0.1667, 0.5, 0.4978], ["C", 0.3333, 0.8333, 0.4978], ["C", 0.1667, 1.0, 0.4978], ["C", 0.3333, 0.3333, 0.4978], ["C", 0.5, 0.6667, 0.4978], ["C", 0.5, 0.1667, 0.4978], ["C", 0.6667, 0.5, 0.4978], ["C", 0.8333, 0.8333, 0.4978], ["C", 0.6667, 1.0, 0.4978], ["C", 0.8333, 0.3333, 0.4978], ["C", 0.0, 0.6667, 0.4978], ["C", 0.0, 0.1667, 0.4978], ["Si", 0.1667, 0.5, 0.459], ["Si", 0.3333, 0.8333, 0.459], ["Si", 0.1667, 1.0, 0.459], ["Si", 0.3333, 0.3333, 0.459], ["Si", 0.5, 0.6667, 0.459], ["Si", 0.5, 0.1667, 0.459], ["Si", 0.6667, 0.5, 0.459], ["Si", 0.8333, 0.8333, 0.459], ["Si", 0.6667, 1.0, 0.459], ["Si", 0.8333, 0.3333, 0.459], ["Si", 0.0, 0.6667, 0.459], ["Si", 0.0, 0.1667, 0.459], ["C", 0.1667, 0.6667, 0.446], ["C", 0.3333, 0.0, 0.446], ["C", 0.1667, 0.1667, 0.446], ["C", 0.3333, 0.5, 0.446], ["C", 0.5, 0.8333, 0.446], ["C", 0.5, 0.3333, 0.446], ["C", 0.6667, 0.6667, 0.446], ["C", 0.8333, 0.0, 0.446], ["C", 0.6667, 0.1667, 0.446], ["C", 0.8333, 0.5, 0.446], ["C", 0.0, 0.8333, 0.446], ["C", 0.0, 0.3333, 0.446], ["Si", 0.1667, 0.6667, 0.4073], ["Si", 0.3333, 0.0, 0.4073], ["Si", 0.1667, 0.1667, 0.4073], ["Si", 0.3333, 0.5, 0.4073], ["Si", 0.5, 0.8333, 0.4073], ["Si", 0.5, 0.3333, 0.4073], ["Si", 0.6667, 0.6667, 0.4073], ["Si", 0.8333, 0.0, 0.4073], ["Si", 0.6667, 0.1667, 0.4073], ["Si", 0.8333, 0.5, 0.4073], ["Si", 0.0, 0.8333, 0.4073], ["Si", 0.0, 0.3333, 0.4073], ["C", 1.0, 0.5, 0.3945], ["C", 0.1667, 0.8333, 0.3945], ["C", 0.0, 0.0, 0.3945], ["C", 0.1667, 0.3333, 0.3945], ["C", 0.3333, 0.6667, 0.3945], ["C", 0.3333, 0.1667, 0.3945], ["C", 0.5, 0.5, 0.3945], ["C", 0.6667, 0.8333, 0.3945], ["C", 0.5, 1.0, 0.3945], ["C", 0.6667, 0.3333, 0.3945], ["C", 0.8333, 0.6667, 0.3945], ["C", 0.8333, 0.1667, 0.3945], ["Si", 1.0, 0.5, 0.3556], ["Si", 0.1667, 0.8333, 0.3556], ["Si", 0.0, 0.0, 0.3556], ["Si", 0.1667, 0.3333, 0.3556], ["Si", 0.3333, 0.6667, 0.3556], ["Si", 0.3333, 0.1667, 0.3556], ["Si", 0.5, 0.5, 0.3556], ["Si", 0.6667, 0.8333, 0.3556], ["Si", 0.5, 1.0, 0.3556], ["Si", 0.6667, 0.3333, 0.3556], ["Si", 0.8333, 0.6667, 0.3556], ["Si", 0.8333, 0.1667, 0.3556], ["C", 0.1667, 0.6667, 0.3427], ["C", 0.3333, 0.0, 0.3427], ["C", 0.1667, 0.1667, 0.3427], ["C", 0.3333, 0.5, 0.3427], ["C", 0.5, 0.8333, 0.3427], ["C", 0.5, 0.3333, 0.3427], ["C", 0.6667, 0.6667, 0.3427], ["C", 0.8333, 0.0, 0.3427], ["C", 0.6667, 0.1667, 0.3427], ["C", 0.8333, 0.5, 0.3427], ["C", 0.0, 0.8333, 0.3427], ["C", 0.0, 0.3333, 0.3427], ["H", 0.1667, 0.6667, 0.3207], ["H", 0.3333, 0.0, 0.3207], ["H", 0.1667, 0.1667, 0.3207], ["H", 0.3333, 0.5, 0.3207], ["H", 0.5, 0.8333, 0.3207], ["H", 0.5, 0.3333, 0.3207], ["H", 0.6667, 0.6667, 0.3207], ["H", 0.8333, 0.0, 0.3207], ["H", 0.6667, 0.1667, 0.3207], ["H", 0.8333, 0.5, 0.3207], ["H", 0.0, 0.8333, 0.3207], ["H", 0.0, 0.3333, 0.3207], ["Si", 0.9994, 0.5006, 0.9969], ["Si", 0.1662, 0.8414, 0.9986], ["Si", 0.9942, 0.002, 0.9997], ["Si", 0.1615, 0.3344, 0.0], ["Si", 0.3323, 0.6684, 0.9979], ["Si", 0.3261, 0.1665, 0.9994], ["Si", 0.494, 0.5003, 0.0019], ["Si", 0.6672, 0.8336, 0.9988], ["Si", 0.4964, 0.0018, 0.9994], ["Si", 0.6667, 0.341, 0.9995], ["Si", 0.8379, 0.6735, 0.0019], ["Si", 0.8233, 0.164, 0.9992], ["C", 0.1652, 0.67, 0.0109], ["C", 0.3316, 0.0035, 0.0128], ["C", 0.1619, 0.167, 0.0127], ["C", 0.3294, 0.5017, 0.0131], ["C", 0.5003, 0.8348, 0.0117], ["C", 0.4961, 0.3333, 0.0124], ["C", 0.6656, 0.667, 0.013], ["C", 0.829, 1.0, 0.0127], ["C", 0.6617, 0.1714, 0.0124], ["C", 0.8347, 0.5036, 0.0123], ["C", 0.0002, 0.8392, 0.0133], ["C", 0.994, 0.3331, 0.0122], ["Si", 0.1664, 0.6671, 0.0505], ["Si", 0.333, 0.0005, 0.0514], ["Si", 0.1656, 0.1663, 0.0515], ["Si", 0.3323, 0.5006, 0.0517], ["Si", 0.5001, 0.8335, 0.0509], ["Si", 0.4992, 0.3325, 0.0516], ["Si", 0.6665, 0.6671, 0.0519], ["Si", 0.8326, 0.0, 0.0514], ["Si", 0.6659, 0.1678, 0.0513], ["Si", 0.8341, 0.5002, 0.0514], ["Si", 0.0005, 0.8346, 0.0518], ["Si", 0.9989, 0.3336, 0.051], ["C", 0.1667, 0.5, 0.0645], ["C", 0.3333, 0.8333, 0.0645], ["C", 0.1667, 1.0, 0.0645], ["C", 0.3333, 0.3333, 0.0645], ["C", 0.5, 0.6667, 0.0645], ["C", 0.5, 0.1667, 0.0645], ["C", 0.6667, 0.5, 0.0645], ["C", 0.8333, 0.8333, 0.0645], ["C", 0.6667, 1.0, 0.0645], ["C", 0.8333, 0.3333, 0.0645], ["C", 0.0, 0.6667, 0.0645], ["C", 0.0, 0.1667, 0.0645], ["Si", 0.1667, 0.5, 0.1033], ["Si", 0.3333, 0.8333, 0.1033], ["Si", 0.1667, 1.0, 0.1033], ["Si", 0.3333, 0.3333, 0.1033], ["Si", 0.5, 0.6667, 0.1033], ["Si", 0.5, 0.1667, 0.1033], ["Si", 0.6667, 0.5, 0.1033], ["Si", 0.8333, 0.8333, 0.1033], ["Si", 0.6667, 1.0, 0.1033], ["Si", 0.8333, 0.3333, 0.1033], ["Si", 0.0, 0.6667, 0.1033], ["Si", 0.0, 0.1667, 0.1033], ["C", 0.1667, 0.6667, 0.1163], ["C", 0.3333, 0.0, 0.1163], ["C", 0.1667, 0.1667, 0.1163], ["C", 0.3333, 0.5, 0.1163], ["C", 0.5, 0.8333, 0.1163], ["C", 0.5, 0.3333, 0.1163], ["C", 0.6667, 0.6667, 0.1163], ["C", 0.8333, 0.0, 0.1163], ["C", 0.6667, 0.1667, 0.1163], ["C", 0.8333, 0.5, 0.1163], ["C", 0.0, 0.8333, 0.1163], ["C", 0.0, 0.3333, 0.1163], ["Si", 0.1667, 0.6667, 0.155], ["Si", 0.3333, 0.0, 0.155], ["Si", 0.1667, 0.1667, 0.155], ["Si", 0.3333, 0.5, 0.155], ["Si", 0.5, 0.8333, 0.155], ["Si", 0.5, 0.3333, 0.155], ["Si", 0.6667, 0.6667, 0.155], ["Si", 0.8333, 0.0, 0.155], ["Si", 0.6667, 0.1667, 0.155], ["Si", 0.8333, 0.5, 0.155], ["Si", 0.0, 0.8333, 0.155], ["Si", 0.0, 0.3333, 0.155], ["C", 1.0, 0.5, 0.1678], ["C", 0.1667, 0.8333, 0.1678], ["C", 0.0, 0.0, 0.1678], ["C", 0.1667, 0.3333, 0.1678], ["C", 0.3333, 0.6667, 0.1678], ["C", 0.3333, 0.1667, 0.1678], ["C", 0.5, 0.5, 0.1678], ["C", 0.6667, 0.8333, 0.1678], ["C", 0.5, 1.0, 0.1678], ["C", 0.6667, 0.3333, 0.1678], ["C", 0.8333, 0.6667, 0.1678], ["C", 0.8333, 0.1667, 0.1678], ["Si", 1.0, 0.5, 0.2066], ["Si", 0.1667, 0.8333, 0.2066], ["Si", 0.0, 0.0, 0.2066], ["Si", 0.1667, 0.3333, 0.2066], ["Si", 0.3333, 0.6667, 0.2066], ["Si", 0.3333, 0.1667, 0.2066], ["Si", 0.5, 0.5, 0.2066], ["Si", 0.6667, 0.8333, 0.2066], ["Si", 0.5, 1.0, 0.2066], ["Si", 0.6667, 0.3333, 0.2066], ["Si", 0.8333, 0.6667, 0.2066], ["Si", 0.8333, 0.1667, 0.2066], ["C", 0.1667, 0.6667, 0.2196], ["C", 0.3333, 0.0, 0.2196], ["C", 0.1667, 0.1667, 0.2196], ["C", 0.3333, 0.5, 0.2196], ["C", 0.5, 0.8333, 0.2196], ["C", 0.5, 0.3333, 0.2196], ["C", 0.6667, 0.6667, 0.2196], ["C", 0.8333, 0.0, 0.2196], ["C", 0.6667, 0.1667, 0.2196], ["C", 0.8333, 0.5, 0.2196], ["C", 0.0, 0.8333, 0.2196], ["C", 0.0, 0.3333, 0.2196], ["H", 0.1667, 0.6667, 0.2415], ["H", 0.3333, 0.0, 0.2415], ["H", 0.1667, 0.1667, 0.2415], ["H", 0.3333, 0.5, 0.2415], ["H", 0.5, 0.8333, 0.2415], ["H", 0.5, 0.3333, 0.2415], ["H", 0.6667, 0.6667, 0.2415], ["H", 0.8333, 0.0, 0.2415], ["H", 0.6667, 0.1667, 0.2415], ["H", 0.8333, 0.5, 0.2415], ["H", 0.0, 0.8333, 0.2415], ["H", 0.0, 0.3333, 0.2415], ["O", 0.9952, 0.496, 0.9634], ["Sr", 0.8137, 0.6076, 0.7961], ["Sr", 0.3625, 0.8771, 0.8108], ["O", 0.1611, 0.3359, 0.9671], ["Ti", 0.8041, 0.7921, 0.7379], ["O", 0.5119, 0.7912, 0.6429], ["Sr", 0.6679, 0.0139, 0.8649], ["N", 0.8378, 0.6304, 0.7388], ["O", 0.1851, 0.3338, 0.5961], ["O", 0.903, 0.7971, 0.8471], ["N", 0.8773, 0.8812, 0.7714], ["O", 0.0153, 0.5103, 0.5967], ["O", 0.4899, 0.9999, 0.9663], ["Sr", 0.8618, 0.5141, 0.6315], ["Ti", 0.3444, 0.0401, 0.8803], ["O", 0.9112, 0.1306, 0.8466], ["O", 0.6606, 0.3397, 0.5983], ["O", 0.1368, 0.1868, 0.9199], ["Sr", 0.9678, 0.2773, 0.938], ["N", 0.3234, 0.6045, 0.6887], ["O", 0.3998, 0.6916, 0.7885], ["Ti", 0.9551, 0.6919, 0.7037], ["N", 0.4717, 0.4148, 0.7014], ["Sr", 0.5057, 0.1717, 0.9371], ["N", 0.604, 0.7087, 0.7246], ["N", 0.4983, 0.5803, 0.5984], ["O", 0.8564, 0.3828, 0.8002], ["O", 0.7611, 0.937, 0.9099], ["Ti", 0.1247, 0.5715, 0.6847], ["Sr", 0.5191, 0.4752, 0.7531], ["O", 0.6462, 0.2749, 0.7106], ["O", 0.6134, 0.0812, 0.8175], ["Sr", 0.0368, 0.3864, 0.8328], ["O", 0.3242, 0.1167, 0.8043], ["N", 0.3149, 0.1792, 0.8625], ["O", 0.863, 0.0082, 0.6645], ["O", 0.3316, 0.1461, 0.5976], ["Ti", 0.6648, 0.2661, 0.8076], ["O", 0.5681, 0.7631, 0.8442], ["Sr", 0.6185, 0.1281, 0.6257], ["O", 0.9728, 0.2605, 0.7274], ["N", 0.8757, 0.5173, 0.6847], ["Sr", 0.0437, 0.1256, 0.7551], ["O", 0.5973, 0.3615, 0.8321], ["O", 0.3115, 0.1659, 0.9652], ["O", 0.2769, 0.6029, 0.8421], ["O", 0.3877, 0.9761, 0.6534], ["O", 0.2794, 0.6585, 0.9063], ["O", 0.6691, 0.3706, 0.9648], ["Sr", 0.8399, 0.3889, 0.7449], ["Ti", 0.4988, 0.7566, 0.6057], ["Ti", 0.4436, 0.6167, 0.8177], ["Ti", 0.39, 0.2699, 0.8303], ["Sr", 0.1837, 0.9187, 0.6252], ["N", 0.2497, 0.8629, 0.8592], ["Ti", 0.0526, 0.7538, 0.8444], ["O", 0.0779, 0.7396, 0.8076], ["Ti", 0.6631, 0.4215, 0.6872], ["O", 0.686, 0.8677, 0.593], ["Ti", 0.523, 0.6031, 0.6921], ["O", 0.3394, 0.6644, 0.9647], ["O", 0.7972, 0.1452, 0.9667], ["O", 0.4822, 0.9555, 0.5945], ["Sr", 0.6758, 0.6203, 0.8662], ["O", 0.8423, 0.684, 0.9672], ["O", 0.3124, 0.6842, 0.5915], ["N", 0.5931, 0.2924, 0.7738], ["Sr", 0.0065, 0.1657, 0.6267], ["Sr", 0.4633, 0.361, 0.6249], ["Ti", 0.2281, 0.6757, 0.8711], ["Sr", 0.4041, 0.7696, 0.7368], ["Sr", 0.3926, 0.1104, 0.6968], ["O", 0.1768, 0.1237, 0.6677], ["O", 0.1826, 0.6952, 0.6548], ["Sr", 0.0302, 0.0455, 0.8769], ["O", 0.9866, 0.883, 0.9197], ["N", 0.0283, 0.5932, 0.8644], ["Sr", 0.5051, 0.8475, 0.9346], ["O", 0.679, 0.823, 0.9649], ["O", 0.4986, 0.9309, 0.697], ["Ti", 0.3957, 0.8226, 0.6684], ["O", 0.333, 0.4013, 0.8202], ["O", 0.4977, 0.5009, 0.9674], ["N", 0.6841, 0.6313, 0.9196], ["O", 0.2999, 0.1981, 0.7467], ["Sr", 0.7973, 0.1689, 0.6923], ["O", 0.2654, 0.0152, 0.9148], ["O", 0.9815, 0.8101, 0.6623], ["Ti", 0.1475, 0.0529, 0.9404], ["Sr", 0.1975, 0.3241, 0.6981], ["Ti", 0.8105, 0.8424, 0.9341], ["Sr", 0.1004, 0.8324, 0.7594], ["Sr", 0.7765, 0.9126, 0.8134], ["O", 0.0039, 0.9864, 0.5974], ["Sr", 0.0758, 0.6986, 0.9317], ["O", 0.6529, 0.5984, 0.6657], ["O", 0.1616, 0.8656, 0.9659], ["O", 0.5268, 0.0861, 0.8909], ["Ti", 0.6728, 0.5451, 0.9522], ["Ti", 0.4021, 0.1443, 0.7694], ["O", 0.9848, 0.9991, 0.9653], ["Sr", 0.3224, 0.4773, 0.9342], ["O", 0.8318, 0.1734, 0.5975], ["O", 0.366, 0.9634, 0.7598], ["N", 0.9812, 0.9119, 0.7158], ["O", 0.8443, 0.6706, 0.5973], ["Sr", 0.7727, 0.7853, 0.6321], ["N", 0.1256, 0.6955, 0.7145], ["O", 0.043, 0.3782, 0.6661], ["Sr", 0.2008, 0.5138, 0.6263], ["O", 0.613, 0.3123, 0.6561], ["O", 0.6043, 0.6178, 0.8037], ["Ti", 1.0, 0.9696, 0.6794]]}, "structure_after_r2scan": {"lattice_angstrom": [[9.228, 5.328, 0.0], [-9.228, 5.328, 0.0], [0.0, 0.0, 48.737]], "sites_fractional": [["Si", 0.9973, 0.4994, 0.5636], ["Si", 0.1654, 0.8336, 0.5534], ["Si", 0.0024, 0.9992, 0.5638], ["Si", 0.1694, 0.333, 0.5628], ["Si", 0.3274, 0.6666, 0.5591], ["Si", 0.3319, 0.1673, 0.5647], ["Si", 0.5, 0.5171, 0.5645], ["Si", 0.6761, 0.8421, 0.5599], ["Si", 0.4961, 0.9922, 0.5626], ["Si", 0.6644, 0.3354, 0.5649], ["Si", 0.8326, 0.6641, 0.5639], ["Si", 0.8364, 0.1697, 0.5645], ["C", 0.1615, 0.6652, 0.5479], ["C", 0.3341, 0.0018, 0.5494], ["C", 0.1673, 0.1652, 0.5501], ["C", 0.331, 0.5013, 0.5488], ["C", 0.5008, 0.8312, 0.5483], ["C", 0.4983, 0.3396, 0.5523], ["C", 0.671, 0.6712, 0.5495], ["C", 0.8407, 0.0069, 0.5493], ["C", 0.6643, 0.1658, 0.5515], ["C", 0.8314, 0.4984, 0.5503], ["C", 0.9976, 0.8319, 0.5494], ["C", 0.0017, 0.3353, 0.5504], ["Si", 0.165, 0.665, 0.5092], ["Si", 0.3342, 0.0015, 0.5099], ["Si", 0.1666, 0.1666, 0.5113], ["Si", 0.3334, 0.4996, 0.5106], ["Si", 0.501, 0.8329, 0.5101], ["Si", 0.4994, 0.3354, 0.5121], ["Si", 0.667, 0.6662, 0.5109], ["Si", 0.8356, 0.0024, 0.5108], ["Si", 0.6668, 0.1668, 0.5118], ["Si", 0.8321, 0.4987, 0.5114], ["Si", 0.9985, 0.8329, 0.5099], ["Si", 0.9995, 0.3331, 0.5114], ["C", 0.1667, 0.5, 0.4978], ["C", 0.3333, 0.8333, 0.4978], ["C", 0.1667, 1.0, 0.4978], ["C", 0.3333, 0.3333, 0.4978], ["C", 0.5, 0.6667, 0.4978], ["C", 0.5, 0.1667, 0.4978], ["C", 0.6667, 0.5, 0.4978], ["C", 0.8333, 0.8333, 0.4978], ["C", 0.6667, 1.0, 0.4978], ["C", 0.8333, 0.3333, 0.4978], ["C", 0.0, 0.6667, 0.4978], ["C", 0.0, 0.1667, 0.4978], ["Si", 0.1667, 0.5, 0.459], ["Si", 0.3333, 0.8333, 0.459], ["Si", 0.1667, 1.0, 0.459], ["Si", 0.3333, 0.3333, 0.459], ["Si", 0.5, 0.6667, 0.459], ["Si", 0.5, 0.1667, 0.459], ["Si", 0.6667, 0.5, 0.459], ["Si", 0.8333, 0.8333, 0.459], ["Si", 0.6667, 1.0, 0.459], ["Si", 0.8333, 0.3333, 0.459], ["Si", 0.0, 0.6667, 0.459], ["Si", 0.0, 0.1667, 0.459], ["C", 0.1667, 0.6667, 0.446], ["C", 0.3333, 0.0, 0.446], ["C", 0.1667, 0.1667, 0.446], ["C", 0.3333, 0.5, 0.446], ["C", 0.5, 0.8333, 0.446], ["C", 0.5, 0.3333, 0.446], ["C", 0.6667, 0.6667, 0.446], ["C", 0.8333, 0.0, 0.446], ["C", 0.6667, 0.1667, 0.446], ["C", 0.8333, 0.5, 0.446], ["C", 0.0, 0.8333, 0.446], ["C", 0.0, 0.3333, 0.446], ["Si", 0.1667, 0.6667, 0.4073], ["Si", 0.3333, 0.0, 0.4073], ["Si", 0.1667, 0.1667, 0.4073], ["Si", 0.3333, 0.5, 0.4073], ["Si", 0.5, 0.8333, 0.4073], ["Si", 0.5, 0.3333, 0.4073], ["Si", 0.6667, 0.6667, 0.4073], ["Si", 0.8333, 0.0, 0.4073], ["Si", 0.6667, 0.1667, 0.4073], ["Si", 0.8333, 0.5, 0.4073], ["Si", 0.0, 0.8333, 0.4073], ["Si", 0.0, 0.3333, 0.4073], ["C", 1.0, 0.5, 0.3945], ["C", 0.1667, 0.8333, 0.3945], ["C", 0.0, 0.0, 0.3945], ["C", 0.1667, 0.3333, 0.3945], ["C", 0.3333, 0.6667, 0.3945], ["C", 0.3333, 0.1667, 0.3945], ["C", 0.5, 0.5, 0.3945], ["C", 0.6667, 0.8333, 0.3945], ["C", 0.5, 1.0, 0.3945], ["C", 0.6667, 0.3333, 0.3945], ["C", 0.8333, 0.6667, 0.3945], ["C", 0.8333, 0.1667, 0.3945], ["Si", 1.0, 0.5, 0.3556], ["Si", 0.1667, 0.8333, 0.3556], ["Si", 0.0, 0.0, 0.3556], ["Si", 0.1667, 0.3333, 0.3556], ["Si", 0.3333, 0.6667, 0.3556], ["Si", 0.3333, 0.1667, 0.3556], ["Si", 0.5, 0.5, 0.3556], ["Si", 0.6667, 0.8333, 0.3556], ["Si", 0.5, 1.0, 0.3556], ["Si", 0.6667, 0.3333, 0.3556], ["Si", 0.8333, 0.6667, 0.3556], ["Si", 0.8333, 0.1667, 0.3556], ["C", 0.1667, 0.6667, 0.3427], ["C", 0.3333, 0.0, 0.3427], ["C", 0.1667, 0.1667, 0.3427], ["C", 0.3333, 0.5, 0.3427], ["C", 0.5, 0.8333, 0.3427], ["C", 0.5, 0.3333, 0.3427], ["C", 0.6667, 0.6667, 0.3427], ["C", 0.8333, 0.0, 0.3427], ["C", 0.6667, 0.1667, 0.3427], ["C", 0.8333, 0.5, 0.3427], ["C", 0.0, 0.8333, 0.3427], ["C", 0.0, 0.3333, 0.3427], ["H", 0.1667, 0.6667, 0.3207], ["H", 0.3333, 0.0, 0.3207], ["H", 0.1667, 0.1667, 0.3207], ["H", 0.3333, 0.5, 0.3207], ["H", 0.5, 0.8333, 0.3207], ["H", 0.5, 0.3333, 0.3207], ["H", 0.6667, 0.6667, 0.3207], ["H", 0.8333, 0.0, 0.3207], ["H", 0.6667, 0.1667, 0.3207], ["H", 0.8333, 0.5, 0.3207], ["H", 0.0, 0.8333, 0.3207], ["H", 0.0, 0.3333, 0.3207], ["Si", 0.9984, 0.4979, 0.9972], ["Si", 0.1659, 0.8403, 0.9993], ["Si", 0.9951, 0.0009, 0.0002], ["Si", 0.1624, 0.3332, 0.0001], ["Si", 0.3321, 0.667, 0.9979], ["Si", 0.3281, 0.1654, 0.9999], ["Si", 0.4959, 0.4995, 0.0023], ["Si", 0.6685, 0.8326, 0.9993], ["Si", 0.4964, 0.9995, 0.9997], ["Si", 0.6666, 0.3375, 0.0003], ["Si", 0.8369, 0.6717, 0.0025], ["Si", 0.8237, 0.1628, 0.9994], ["C", 0.1649, 0.6687, 0.0107], ["C", 0.3321, 0.0019, 0.0131], ["C", 0.1632, 0.1661, 0.0127], ["C", 0.3302, 0.5008, 0.013], ["C", 0.5005, 0.8331, 0.0117], ["C", 0.4968, 0.3321, 0.0128], ["C", 0.6659, 0.6664, 0.0135], ["C", 0.8302, 0.9996, 0.0129], ["C", 0.662, 0.1688, 0.0127], ["C", 0.8345, 0.502, 0.0125], ["C", 0.9999, 0.8376, 0.0136], ["C", 0.9947, 0.3317, 0.0122], ["Si", 0.1664, 0.6668, 0.0505], ["Si", 0.3331, 0.0002, 0.0515], ["Si", 0.1657, 0.1661, 0.0515], ["Si", 0.3324, 0.5004, 0.0516], ["Si", 0.5001, 0.8331, 0.051], ["Si", 0.4991, 0.3321, 0.0517], ["Si", 0.6664, 0.667, 0.0521], ["Si", 0.8328, 0.9999, 0.0515], ["Si", 0.6658, 0.1673, 0.0514], ["Si", 0.8341, 0.4999, 0.0515], ["Si", 0.0003, 0.8343, 0.052], ["Si", 0.9988, 0.3331, 0.051], ["C", 0.1667, 0.5, 0.0645], ["C", 0.3333, 0.8333, 0.0645], ["C", 0.1667, 1.0, 0.0645], ["C", 0.3333, 0.3333, 0.0645], ["C", 0.5, 0.6667, 0.0645], ["C", 0.5, 0.1667, 0.0645], ["C", 0.6667, 0.5, 0.0645], ["C", 0.8333, 0.8333, 0.0645], ["C", 0.6667, 1.0, 0.0645], ["C", 0.8333, 0.3333, 0.0645], ["C", 0.0, 0.6667, 0.0645], ["C", 0.0, 0.1667, 0.0645], ["Si", 0.1667, 0.5, 0.1033], ["Si", 0.3333, 0.8333, 0.1033], ["Si", 0.1667, 1.0, 0.1033], ["Si", 0.3333, 0.3333, 0.1033], ["Si", 0.5, 0.6667, 0.1033], ["Si", 0.5, 0.1667, 0.1033], ["Si", 0.6667, 0.5, 0.1033], ["Si", 0.8333, 0.8333, 0.1033], ["Si", 0.6667, 1.0, 0.1033], ["Si", 0.8333, 0.3333, 0.1033], ["Si", 0.0, 0.6667, 0.1033], ["Si", 0.0, 0.1667, 0.1033], ["C", 0.1667, 0.6667, 0.1163], ["C", 0.3333, 0.0, 0.1163], ["C", 0.1667, 0.1667, 0.1163], ["C", 0.3333, 0.5, 0.1163], ["C", 0.5, 0.8333, 0.1163], ["C", 0.5, 0.3333, 0.1163], ["C", 0.6667, 0.6667, 0.1163], ["C", 0.8333, 0.0, 0.1163], ["C", 0.6667, 0.1667, 0.1163], ["C", 0.8333, 0.5, 0.1163], ["C", 0.0, 0.8333, 0.1163], ["C", 0.0, 0.3333, 0.1163], ["Si", 0.1667, 0.6667, 0.155], ["Si", 0.3333, 0.0, 0.155], ["Si", 0.1667, 0.1667, 0.155], ["Si", 0.3333, 0.5, 0.155], ["Si", 0.5, 0.8333, 0.155], ["Si", 0.5, 0.3333, 0.155], ["Si", 0.6667, 0.6667, 0.155], ["Si", 0.8333, 0.0, 0.155], ["Si", 0.6667, 0.1667, 0.155], ["Si", 0.8333, 0.5, 0.155], ["Si", 0.0, 0.8333, 0.155], ["Si", 0.0, 0.3333, 0.155], ["C", 1.0, 0.5, 0.1678], ["C", 0.1667, 0.8333, 0.1678], ["C", 0.0, 0.0, 0.1678], ["C", 0.1667, 0.3333, 0.1678], ["C", 0.3333, 0.6667, 0.1678], ["C", 0.3333, 0.1667, 0.1678], ["C", 0.5, 0.5, 0.1678], ["C", 0.6667, 0.8333, 0.1678], ["C", 0.5, 1.0, 0.1678], ["C", 0.6667, 0.3333, 0.1678], ["C", 0.8333, 0.6667, 0.1678], ["C", 0.8333, 0.1667, 0.1678], ["Si", 1.0, 0.5, 0.2066], ["Si", 0.1667, 0.8333, 0.2066], ["Si", 0.0, 0.0, 0.2066], ["Si", 0.1667, 0.3333, 0.2066], ["Si", 0.3333, 0.6667, 0.2066], ["Si", 0.3333, 0.1667, 0.2066], ["Si", 0.5, 0.5, 0.2066], ["Si", 0.6667, 0.8333, 0.2066], ["Si", 0.5, 1.0, 0.2066], ["Si", 0.6667, 0.3333, 0.2066], ["Si", 0.8333, 0.6667, 0.2066], ["Si", 0.8333, 0.1667, 0.2066], ["C", 0.1667, 0.6667, 0.2196], ["C", 0.3333, 0.0, 0.2196], ["C", 0.1667, 0.1667, 0.2196], ["C", 0.3333, 0.5, 0.2196], ["C", 0.5, 0.8333, 0.2196], ["C", 0.5, 0.3333, 0.2196], ["C", 0.6667, 0.6667, 0.2196], ["C", 0.8333, 0.0, 0.2196], ["C", 0.6667, 0.1667, 0.2196], ["C", 0.8333, 0.5, 0.2196], ["C", 0.0, 0.8333, 0.2196], ["C", 0.0, 0.3333, 0.2196], ["H", 0.1667, 0.6667, 0.2415], ["H", 0.3333, 0.0, 0.2415], ["H", 0.1667, 0.1667, 0.2415], ["H", 0.3333, 0.5, 0.2415], ["H", 0.5, 0.8333, 0.2415], ["H", 0.5, 0.3333, 0.2415], ["H", 0.6667, 0.6667, 0.2415], ["H", 0.8333, 0.0, 0.2415], ["H", 0.6667, 0.1667, 0.2415], ["H", 0.8333, 0.5, 0.2415], ["H", 0.0, 0.8333, 0.2415], ["H", 0.0, 0.3333, 0.2415], ["O", 0.9929, 0.4904, 0.9637], ["Sr", 0.8262, 0.5916, 0.7972], ["Sr", 0.376, 0.8593, 0.8121], ["O", 0.1625, 0.3338, 0.9672], ["Ti", 0.8166, 0.7762, 0.739], ["O", 0.527, 0.7829, 0.6439], ["Sr", 0.6828, 0.999, 0.8669], ["N", 0.8481, 0.613, 0.7407], ["O", 0.1848, 0.3331, 0.5959], ["O", 0.9128, 0.7779, 0.8476], ["N", 0.8925, 0.868, 0.7721], ["O", 0.0116, 0.5152, 0.5966], ["O", 0.4878, 0.9954, 0.9666], ["Sr", 0.8583, 0.5216, 0.6317], ["Ti", 0.3548, 0.0207, 0.8817], ["O", 0.9248, 0.115, 0.848], ["O", 0.6627, 0.3389, 0.5985], ["O", 0.1457, 0.1725, 0.9208], ["Sr", 0.9701, 0.2599, 0.9378], ["N", 0.3392, 0.5929, 0.6906], ["O", 0.412, 0.674, 0.7892], ["Ti", 0.9673, 0.6746, 0.7063], ["N", 0.4875, 0.4055, 0.7022], ["Sr", 0.5106, 0.1678, 0.9374], ["N", 0.6182, 0.6947, 0.7254], ["N", 0.4999, 0.5722, 0.5989], ["O", 0.8686, 0.3666, 0.8015], ["O", 0.7727, 0.9303, 0.9108], ["Ti", 0.1467, 0.5647, 0.6864], ["Sr", 0.5333, 0.4598, 0.7534], ["O", 0.661, 0.2652, 0.7111], ["O", 0.626, 0.0666, 0.8194], ["Sr", 0.0515, 0.369, 0.8326], ["O", 0.3356, 0.0994, 0.806], ["N", 0.3294, 0.164, 0.8643], ["O", 0.8828, 0.0049, 0.6656], ["O", 0.3302, 0.1487, 0.5979], ["Ti", 0.6772, 0.2503, 0.8093], ["O", 0.5823, 0.7474, 0.8445], ["Sr", 0.631, 0.1273, 0.6243], ["O", 0.987, 0.2493, 0.7282], ["N", 0.8871, 0.5094, 0.6851], ["Sr", 0.0558, 0.1099, 0.7546], ["O", 0.61, 0.3438, 0.8341], ["O", 0.3163, 0.1624, 0.9656], ["O", 0.2915, 0.5878, 0.8426], ["O", 0.4079, 0.9737, 0.6536], ["O", 0.2887, 0.644, 0.9065], ["O", 0.6686, 0.3615, 0.9656], ["Sr", 0.8488, 0.3696, 0.7465], ["Ti", 0.4986, 0.7417, 0.607], ["Ti", 0.4577, 0.6005, 0.8183], ["Ti", 0.4035, 0.2532, 0.8318], ["Sr", 0.209, 0.9166, 0.6241], ["N", 0.2583, 0.8433, 0.8604], ["Ti", 0.0625, 0.7354, 0.8449], ["O", 0.0917, 0.7233, 0.8083], ["Ti", 0.6751, 0.4102, 0.6878], ["O", 0.681, 0.8644, 0.5935], ["Ti", 0.5372, 0.5922, 0.6924], ["O", 0.3376, 0.663, 0.9645], ["O", 0.7963, 0.1439, 0.9668], ["O", 0.4706, 0.9568, 0.5952], ["Sr", 0.6847, 0.6041, 0.8679], ["O", 0.84, 0.6827, 0.9678], ["O", 0.3146, 0.6803, 0.5925], ["N", 0.6047, 0.2734, 0.7753], ["Sr", 0.0198, 0.1571, 0.6263], ["Sr", 0.4728, 0.3587, 0.626], ["Ti", 0.2363, 0.656, 0.8715], ["Sr", 0.4169, 0.7551, 0.7376], ["Sr", 0.4092, 0.1011, 0.6973], ["O", 0.1937, 0.1117, 0.6695], ["O", 0.2048, 0.6944, 0.6572], ["Sr", 0.0444, 0.0299, 0.8788], ["O", 0.9916, 0.8674, 0.9211], ["N", 0.0366, 0.5727, 0.8645], ["Sr", 0.5149, 0.8473, 0.9356], ["O", 0.6835, 0.8225, 0.9653], ["O", 0.5014, 0.9186, 0.6988], ["Ti", 0.4118, 0.8189, 0.6687], ["O", 0.3473, 0.3854, 0.8223], ["O", 0.5056, 0.5017, 0.9681], ["N", 0.6848, 0.6187, 0.9199], ["O", 0.3119, 0.1799, 0.748], ["Sr", 0.8231, 0.1762, 0.691], ["O", 0.2708, 0.9967, 0.9153], ["O", 0.9946, 0.8058, 0.6584], ["Ti", 0.1509, 0.0361, 0.9422], ["Sr", 0.2119, 0.3118, 0.6983], ["Ti", 0.8173, 0.8328, 0.9356], ["Sr", 0.1134, 0.8179, 0.7606], ["Sr", 0.793, 0.8977, 0.8148], ["O", 0.0036, 0.9799, 0.5969], ["Sr", 0.0989, 0.6933, 0.9336], ["O", 0.6636, 0.5887, 0.6649], ["O", 0.1605, 0.8666, 0.9665], ["O", 0.5355, 0.0654, 0.8931], ["Ti", 0.6772, 0.5356, 0.9526], ["Ti", 0.4131, 0.1263, 0.771], ["O", 0.9874, 0.9964, 0.9656], ["Sr", 0.3311, 0.4694, 0.9349], ["O", 0.8434, 0.1722, 0.5979], ["O", 0.3782, 0.9453, 0.7624], ["N", 0.9891, 0.8887, 0.7154], ["O", 0.8388, 0.6682, 0.5969], ["Sr", 0.7799, 0.7884, 0.6319], ["N", 0.1376, 0.6785, 0.7169], ["O", 0.0599, 0.371, 0.668], ["Sr", 0.1836, 0.5044, 0.6252], ["O", 0.624, 0.3022, 0.6567], ["O", 0.6158, 0.5988, 0.8039], ["Ti", 0.0143, 0.9551, 0.6788]]}, "definitions": "The barrier for holes is the channel's valence edge less the insulator's, and that for electrons is the insulator's conduction edge less the channel's. By our own rule, the glass's valence edge passes over one filled level for every 20 anions, which in oxides usually puts it 0.2 to 0.7 eV under the highest, and with nitrogen can put it further. Its conduction edge passes over up to as many empty levels that are spread over fewer than ten atoms.", "run_times": ["r²SCAN and HSE06 on the channel's crystal (8 atoms): 8 s on 16 vCPUs (Intel Xeon).", "melt, quench and vibrations of the glass with PET-MAD, 6 runs (102 atoms): 1,226 to 2,129 s each on 4 vCPUs (AMD EPYC, Intel Xeon).", "r²SCAN relaxation of the glass in the DFT code, 6 runs (102 atoms): 245 to 1,221 s each on 16 vCPUs (Intel Xeon).", "levels of the glass in the DFT code, once with HSE06 and twice with dielectric-dependent PBE0, 6 runs (102 atoms): 461 to 1,799 s each on 16 vCPUs (Intel Xeon).", "melt and quench of the insulator on the channel with PET-MAD, 10 runs (281 atoms): 796 to 1,442 s each on 16 vCPUs (AMD EPYC, Intel Xeon).", "r²SCAN relaxation of the stack in the DFT code, 10 runs (377 atoms): 291 to 972 s each on 16 vCPUs (Intel Xeon)."]}